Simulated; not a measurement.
{"formula": "Y2PdCu3", "space_group": "Pmm2", "property": "optical response and colour of a metal", "method": {"name": "r²SCAN", "program": "dft", "known_error": "In our tests on 21 metals, its reflectance near 633 nm missed the measured one by 4 percentage points in the median, but by 19 to 28 in copper, TiN and AuAl₂, and in an earlier test by 38 in VN."}, "notes": ["The spectrum is that of independent particles, without local fields or spin–orbit coupling. The free electrons' damping isn't calculated, but taken as 0.1 eV. The transitions between bands are smeared by 0.1 eV, and their lifetimes, which would smooth peaks and dips, are left out.", "A reflectance is a flat surface's at normal incidence, and the colour is that of its mirror reflection in daylight. They and ε are means over polarisations. The film is free-standing and has that mean ε, and the sunlight is AM1.5G. The sphere is far smaller than the wavelength, and a value for a range is a mean over photon energy. The dip is the lowest clear local minimum from 390 to 750 nm, and its place is only rough.", "r²SCAN puts the filled d bands of Cu too high, so any transitions from them begin too low, in a true metal by some tenths of an eV.", "The lowest plasmon is taken as the first energy at which ε₁ rises through zero with an ε₂ under 2, or under 5 if that zero is sharp. The strongest peak of energy loss can lie far higher. Over 8 eV ε₁ often grazes zero, so the plasmon can be many eV wide, and another zero could have counted. Its energy hasn't been tested against measurement."], "structure": {"cell": {"a": 3.583, "b": 4.243, "c": 7.378}, "sites": [["Y", "1a", 0, 0, 0], ["Y", "1b", 0, 0.5, 0.4958], ["Pd", "1c", 0.5, 0, 0.3345], ["Cu", "1c", 0.5, 0, 0.6761], ["Cu", "1d", 0.5, 0.5, 0.1516], ["Cu", "1d", 0.5, 0.5, 0.8275]], "relaxed_in": "r²SCAN", "starting_structure": "a calculated one from the Alexandria database"}, "values": {"unscreened_plasma_energy_of_free_electrons_eV": 4.88, "least_unscreened_plasma_energy_over_polarisations_eV": 3.95, "polarisation_of_plasmon_and_onset": "along b", "lowest_plasmon_eV": 11.99, "interband_onset_eV": null, "reflectance_percent": {"450 nm": 48, "550 nm": 47, "633 nm": 70, "650 nm": 72}, "permittivity_at_633_nm": {"ε1": -10, "ε2": 9.3}, "dip_in_reflectance": {"wavelength_nm": 520, "reflectance_percent": 46}, "interband_ε2": {"0.5 eV": 75, "0.75 eV": 51, "1 eV": 42, "1.25 eV": 28, "1.5 eV": 18, "2 eV": 8.3, "3 eV": 11, "5 eV": 5.0}, "plasmonic_quality_−ε1/ε2_at_633_nm": 1.1, "colour_CIELAB": {"L*": 78, "a*": 13, "b*": 5, "C*": 14}, "sunlight_absorbed_by_an_opaque_piece_percent": 34, "daylight_through_a_10_nm_film_percent": 42, "width_of_hyperbolic_range_eV": 0.0, "absorption_of_a_small_sphere_in_water_um2_per_um3": {"400 to 700 nm": 24, "700 to 1350 nm": 4.1}, "mean_interband_ε2_from_800_to_2500_nm": 40}, "ground_state": {"method": "r²SCAN", "program": "dft", "energy_above_hull_meV_per_atom": 47, "magnetic_order": "none"}, "notes_on_the_results": {"notes": ["The free electrons' plasma energy is 4.88 eV (3.9 along a, 5.3 along b and 5.3 along c). The plasmon is given for light polarised along b, where the crystal conducts best. With the transitions between bands, the lowest plasmon lies at 11.99 eV, where that polarisation's ε₁ rises through zero and ε₂, with the free electrons' part, is 0.91.", "Up to 8 eV, the mean ε₂ of the transitions between bands has a local peak of 11 at 2.8 eV. For light polarised along b, the ε₂ of the transitions between bands is already over 1 at 0.3 eV, the lowest energy that is looked at, so no onset is given. A clear window, in which it stays under 1 just above the plasmon, is looked for only where the plasmon lies under 5 eV.", "At 633 nm, depending on the polarisation, it reflects 68% along a, 71% along b and 72% along c, a contrast of 4 points.", "Between 0.5 and 5 eV, a small sphere of it in water absorbs with its most prominent peak at 2.16 eV, where its cross-section for each volume is 30 μm² per μm³ and ε is −3.4 + 6.9i for the polarisation that absorbs most. By 5 eV that cross-section has risen further, to 91. The sphere's plasmon needs ε₁ near −3.5 and a small ε₂.", "From 2.64 eV to 2.76 eV, ε₁ is negative for one polarisation and positive for another. But to count as hyperbolic it has to be larger in size than ε₂ in both, and no such range is 0.05 eV wide. Within that stretch it comes nearest at 2.72 eV, where ε is 0.10 + 10i along a, −2.6 + 12i along b and −2.5 + 12i along c."]}, "run_times": {"this_property": ["r²SCAN single point with independent-particle optics (6 atoms, 480 k-points, 120-point k-mesh for the optics, 101 bands, k·p interpolation between the k-points): 2.5 min on 4 vCPUs (Intel Xeon)."]}}